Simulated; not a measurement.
{"material": "Li2AuSn2", "space_group": "I4_1/amd (141)", "method": "Plane-wave PAW DFT in our DFT code, on a perfect, fully ordered crystal, which may really be disordered, or stable only at another pressure or temperature. The main method, r²SCAN, relaxed it at 0 K within its space group, and searched its primitive cell for a lower electronic or magnetic state. Its Fermi surface is in r²SCAN, PBEsol, LAK (the meta-GGA of Lebeda, Aschebrock and Kümmel), HSE06 and r²SCAN with spin–orbit coupling, all from that structure and any moments, with no further search. Spin–orbit coupling is left out unless it's named. The interpolated bands were cut into sheets at a row of energies, for a thermal mean at 295 K, and Chambers's formula was summed over the electrons' semiclassical orbits on them, without magnetic breakdown. Except in any section on phonons, the scattering isn't calculated. Every state is assumed to have either the same mean free path λ or the same relaxation time, whose size then cancels from the weak-field Hall coefficient. In r²SCAN and r²SCAN with spin–orbit coupling the sheets are the program's coarser ones, since the run with the usual ones failed. The Hall tensors for assumed scattering in r²SCAN and r²SCAN with spin–orbit coupling, at 295 K, and any bands' parts of them, come instead from further runs, in which our own code summed the weak-field limit of Chambers's formula over the sheets' triangles, with no orbits. Those sheets were cut at the usual accuracy, though in r²SCAN and r²SCAN with spin–orbit coupling without the program's optional refinement.", "definitions": "The Hall tensor R is that of E = (R B) × J, and is negative for electrons. Its mean is a third of its trace. The Hall density is 1/|eR|, from that mean, and counts the carriers only for a single round pocket. ρλ is the resistivity times an equal path, and its mean is that of the mean conductivity. The Hall mobility is the size of the mean R over the mean resistivity, so in an anisotropic metal it mixes directions. It's left out where the anisotropy is extreme, or puts it above the mobility for every choice of axes. The ballistic conductance is per area of the named plane. x lies along a, y in the plane of a and b, and z at right angles to both.", "tests": "Our tests, as shares of a Hall tensor's largest component (or of 0.5e-10 m³/C, if that is more), for assumed scattering: in the main method, finer meshes and sheets moved about 4,000 metals' tensors at 0 K by a median 0.3%, about one in 100 by over 10%, and the worst by 56%. Our own sum over the triangles stands in for the orbits where the usual sheets failed, where ρλ differs over tenfold between directions, or where the tensors at 0 and 295 K lie very far apart. In PBEsol, VASP with BoltzTraP2 repeated 131 cells of up to 8 atoms within a median 2.5% for equal paths and 5% for equal times, though a tenth were over about 20% off, and the worst 73%. The finer settings moved the mean transverse magnetoresistance at 100 T nm by a median 0.3% of itself and up to 20%, where it's over 0.001%. HSE06's k-mesh is twice as coarse as the others', and neither it nor the phonons' meshes were tested.", "lab_check": "Our Hall coefficients missed their lab check, which was fixed beforehand for equal paths. In 15 nonmagnetic compounds at room temperature, two of them silicides and none an aluminide, the main method's differed from the measured ones by a median 59%, with one sign wrong, and 5 of 14 elements' signs were wrong too. For equal times the compounds' differed by 57%, with no sign wrong. With the phonons' own scattering they differed by 39%, with no sign wrong, in the 14 that gave a value. Most of the measurements are of films or were read off figures, and three doubtful ones were left out. Other studies of three of our worst misses, which we looked for only afterwards, differ from those used by up to tenfold and lie nearer to ours, so these figures may overstate our errors up to twofold.", "series": ["Crystals in I4_1/amd with 4 Li, 4 Sn and 2 X in the primitive cell: Hall coefficients"], "doubts": ["Some of these results are doubtful; see the notes after them."], "with_the_phonons'_scattering": "Its phonons weren't calculated, so its stability is unchecked too.", "Hall_coefficient_at_295_K_for_assumed_scattering_1e-10_m3_C": {"r²SCAN": {"equal_mean_free_paths": {"field along a": 7.56, "field along c": 3.01, "mean": 6.04}, "equal_relaxation_times": {"field along a": 3.31, "field along c": 2.01, "mean": 2.88}}, "PBEsol": {"equal_mean_free_paths": {"field along a": 7.82, "field along c": 2.21, "mean": 5.95}, "equal_relaxation_times": {"field along a": 4.11, "field along c": 1.46, "mean": 3.23}}, "LAK": {"equal_mean_free_paths": {"field along a": 7.48, "field along c": 3.37, "mean": 6.11}, "equal_relaxation_times": {"field along a": 3.33, "field along c": 2.28, "mean": 2.98}}, "HSE06": {"equal_mean_free_paths": {"field along a": 7.73, "field along c": 3.46, "mean": 6.31}, "equal_relaxation_times": {"field along a": 3.46, "field along c": 2.31, "mean": 3.07}}, "r²SCAN with spin–orbit coupling": {"equal_mean_free_paths": {"field along a": 6.72, "field along c": 1.52, "mean": 4.98}, "equal_relaxation_times": {"field along a": 3.31, "field along c": 1.17, "mean": 2.6}}}, "its_mean_for_equal_paths": {"sign": "All 5 methods with a value have it positive, though they share that assumption.", "range_across_methods_1e-10_m3_C": 1.33, "as_percent_of_their_mean_size": 23.0}, "from_that_mean": {"r²SCAN": {"sign": "as of holes", "Hall_density_1e22_per_cm3": 1.03, "Hall_density_per_atom": 0.214, "Hall_mobility_for_each_nm_of_path_cm2_V_s": 3.2}, "PBEsol": {"sign": "as of holes", "Hall_density_1e22_per_cm3": 1.05, "Hall_density_per_atom": 0.217, "Hall_mobility_for_each_nm_of_path_cm2_V_s": 3.2}, "LAK": {"sign": "as of holes", "Hall_density_1e22_per_cm3": 1.02, "Hall_density_per_atom": 0.212, "Hall_mobility_for_each_nm_of_path_cm2_V_s": 3.22}, "HSE06": {"sign": "as of holes", "Hall_density_1e22_per_cm3": 0.989, "Hall_density_per_atom": 0.205, "Hall_mobility_for_each_nm_of_path_cm2_V_s": 3.29}, "r²SCAN with spin–orbit coupling": {"sign": "as of holes", "Hall_density_1e22_per_cm3": 1.25, "Hall_density_per_atom": 0.26, "Hall_mobility_for_each_nm_of_path_cm2_V_s": 2.43}}, "by_band_in_r²SCAN_for_equal_paths": {"about": "The bands near the Fermi level, upwards in energy, but for those with next to no part. Two that a screw axis sticks together on a face of the zone count as one.", "bands": [{"percent_of_the_conductivity": 2.8, "part_of_the_mean_Hall_coefficient_1e-10_m3_C": 1.6}, {"percent_of_the_conductivity": 32.1, "part_of_the_mean_Hall_coefficient_1e-10_m3_C": 4.89}, {"percent_of_the_conductivity": 36.3, "part_of_the_mean_Hall_coefficient_1e-10_m3_C": 0.312}, {"percent_of_the_conductivity": 28.8, "part_of_the_mean_Hall_coefficient_1e-10_m3_C": -0.761}]}, "magnetoresistance": {"about": "The rise of the resistivity in a field, in % and to no finer than 0.001, for equal paths. It depends only on the field times the path. A mean is over fields and currents along x, y and z. These values have no lab check.", "transverse_mean": {"r²SCAN": {"100 T nm": 2.7, "1000 T nm": 52.0}, "PBEsol": {"100 T nm": 2.8, "1000 T nm": 54.0}, "LAK": {"100 T nm": 2.6, "1000 T nm": 51.0}, "HSE06": {"100 T nm": 2.6, "1000 T nm": 52.0}, "r²SCAN with spin–orbit coupling": {"100 T nm": 2.0, "1000 T nm": 44.0}}, "longitudinal_mean": {"r²SCAN": {"100 T nm": 1.0, "1000 T nm": 16.0}, "PBEsol": {"100 T nm": 1.1, "1000 T nm": 17.0}, "LAK": {"100 T nm": 1.0, "1000 T nm": 15.0}, "HSE06": {"100 T nm": 1.1, "1000 T nm": 16.0}, "r²SCAN with spin–orbit coupling": {"100 T nm": 0.61, "1000 T nm": 13.0}}, "in_r²SCAN_at_100_T_nm": {"field along x": {"current along x": 0.9, "current along y": 2.4, "current along z": 3.6}, "field along y": {"current along x": 2.4, "current along y": 0.9, "current along z": 3.6}, "field along z": {"current along x": 1.9, "current along y": 1.9, "current along z": 1.4}}}, "Fermi_surface": {"r²SCAN": {"rho_lambda_1e-16_ohm_m2": {"along a": 16.9, "along c": 24.6, "mean": 18.9}, "mean_speed_1e5_m_s": 8.55, "ballistic_conductance_1e15_S_m2": {"(001)": 0.322, "(100)": 0.421, "(110)": 0.424, "(101)": 0.419, "(111)": 0.422}}, "PBEsol": {"rho_lambda_1e-16_ohm_m2": {"along a": 16.8, "along c": 23.9, "mean": 18.6}, "mean_speed_1e5_m_s": 8.18, "ballistic_conductance_1e15_S_m2": {"(001)": 0.334, "(100)": 0.423, "(110)": 0.43, "(101)": 0.422, "(111)": 0.428}}, "LAK": {"rho_lambda_1e-16_ohm_m2": {"along a": 16.9, "along c": 25.0, "mean": 19.0}, "mean_speed_1e5_m_s": 8.74, "ballistic_conductance_1e15_S_m2": {"(001)": 0.318, "(100)": 0.42, "(110)": 0.422, "(101)": 0.418, "(111)": 0.42}}, "HSE06": {"rho_lambda_1e-16_ohm_m2": {"along a": 17.1, "along c": 25.4, "mean": 19.2}, "mean_speed_1e5_m_s": 9.35, "ballistic_conductance_1e15_S_m2": {"(001)": 0.314, "(100)": 0.417, "(110)": 0.418, "(101)": 0.415, "(111)": 0.416}}, "r²SCAN with spin–orbit coupling": {"rho_lambda_1e-16_ohm_m2": {"along a": 18.6, "along c": 25.9, "mean": 20.5}, "mean_speed_1e5_m_s": 8.26, "ballistic_conductance_1e15_S_m2": {"(001)": 0.297, "(100)": 0.385, "(110)": 0.383, "(101)": 0.383, "(111)": 0.383}}}, "at_0_K": {"Hall_coefficient_1e-10_m3_C": {"r²SCAN": {"equal_mean_free_paths": {"field along a": 7.19, "field along c": 2.74, "mean": 5.7}, "equal_relaxation_times": {"field along a": 3.1, "field along c": 1.95, "mean": 2.72}}}, "largest_change_of_a_component_with_finer_meshes_and_sheets_in_r²SCAN": {"equal_mean_free_paths": {"1e-10_m3_C": 0.011, "percent_of_the_largest_component": 0.1}, "equal_relaxation_times": {"1e-10_m3_C": 0.004, "percent_of_the_largest_component": 0.1}}}, "copper_calculated_likewise": {"Hall_coefficient_at_295_K_1e-10_m3_C": {"with_the_phonons'_scattering": {"r²SCAN": -0.399, "PBEsol": -0.389, "RPBE": -0.477}, "equal_mean_free_paths": {"r²SCAN": -0.357, "PBEsol": -0.358, "LAK": -0.35, "HSE06": -0.375}, "equal_relaxation_times": {"r²SCAN": -0.452, "PBEsol": -0.453, "LAK": -0.444, "HSE06": -0.472}}, "transverse_magnetoresistance_at_100_T_nm_percent": {"r²SCAN": 0.027, "PBEsol": 0.027, "LAK": 0.027, "HSE06": 0.028}}, "structure_in_r²SCAN": {"conventional_cell": {"lengths_A": [4.5808, 4.5808, 19.7626], "angles_deg": [90.0, 90.0, 90.0]}, "primitive_vectors_A": [[-2.2904, 2.2904, 9.8813], [2.2904, -2.2904, 9.8813], [2.2904, 2.2904, -9.8813]], "fractional_sites": [["Li", 0.1763, 0.1763, 0.0], ["Li", 0.9263, 0.4263, 0.5], ["Li", 0.5737, 0.0737, 0.5], ["Li", 0.8237, 0.8237, 0.0], ["Au", 0.75, 0.25, 0.5], ["Au", 0.0, 0.0, 0.0], ["Sn", 0.3271, 0.3271, 0.0], ["Sn", 0.0771, 0.5771, 0.5], ["Sn", 0.4229, 0.9229, 0.5], ["Sn", 0.6729, 0.6729, 0.0]]}, "notes_on_the_results": {"doubts": ["In HSE06 the program warned of a possible lower state, with a gap or unpaired spins, though true metals can get that warning too. None was searched for."]}, "run_times": ["r²SCAN relaxation of the crystal, with a search for lower electronic states, in our DFT code (10 atoms): 1,261 s on 32 vCPUs (AMD EPYC 9755).", "r²SCAN Fermi sheets at 295 K, with their orbits in a magnetic field, in our DFT code, in which at least one calculation stopped for want of memory: 109 s on 16 vCPUs (Intel Xeon).", "r²SCAN Fermi sheets at 295 K, with their orbits in a magnetic field, in our DFT code (10 atoms): 152 s on 16 vCPUs (Intel Xeon).", "r²SCAN Fermi sheets at 0 K, with their orbits in a magnetic field, in our DFT code, 2 runs (10 atoms): 78 to 108 s each on 16 vCPUs (Intel Xeon).", "PBEsol Fermi sheets at 295 K, with their orbits in a magnetic field, in our DFT code (10 atoms): 232 s on 16 vCPUs (Intel Xeon).", "LAK Fermi sheets at 295 K, with their orbits in a magnetic field, in our DFT code (10 atoms): 279 s on 16 vCPUs (Intel Xeon).", "HSE06 Fermi sheets at 295 K, with their orbits in a magnetic field, in our DFT code (10 atoms): 247 s on 16 vCPUs (AMD EPYC).", "r²SCAN with spin–orbit coupling Fermi sheets at 295 K, with their orbits in a magnetic field, in our DFT code, in which at least one calculation stopped for want of memory: 145 s on 16 vCPUs (AMD EPYC).", "r²SCAN with spin–orbit coupling Fermi sheets at 295 K, with their orbits in a magnetic field, in our DFT code (10 atoms): 92 s on 16 vCPUs (AMD EPYC).", "r²SCAN Fermi sheets at 295 K, for the sum over their triangles, in our DFT code (10 atoms): 101 s on 16 vCPUs (AMD EPYC).", "r²SCAN with spin–orbit coupling Fermi sheets at 295 K, for the sum over their triangles, in our DFT code (10 atoms): 161 s on 16 vCPUs (Intel Xeon)."]}